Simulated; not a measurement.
{"formula": "MnNi4Zn5", "space_group": "P4/mmm", "property": "relaxed structure and formation energy", "method": {"name": "r²SCAN", "program": "dft", "known_error": "On magnetic metals in our tests, it missed measured formation enthalpies by 0.08 eV per atom and volumes by 2% on average. Its competing phases and elements may have used any of our builds. Put on one zero, their energies agreed within 0.13 meV per atom in nine of ten, but about one magnetic run in fifty ended in another state."}, "notes": ["The hull is built from a list of measured and predicted phases of these elements, in the same method. Most of those were relaxed by a learned potential and then loosely by DFT, which in a few left the potential's cell as it was.", "In our tests the cohesive energies of 22 transition metals missed by 0.4 eV per atom on average, and a compound carries its elements' errors in proportion.", "The states at the Fermi level are averaged over about 0.1 eV.", "A label such as Ni1 counts that element's sites, in the structure's order.", "The formation energy is relative to antiferromagnetic δ-Mn (lower in r²SCAN than its usual form), ferromagnetic fcc Ni and hcp Zn.", "Our list of phases has no other structure of this formula, so none was compared.", "r²SCAN can give a metal moments that are too large, or that the real one lacks, and can choose the wrong order."], "caution": "Some of these results are doubtful; see the notes after them.", "structure": {"cell": {"a": 2.724, "c": 16.304}, "sites": [["Mn", "1a", 0, 0, 0], ["Ni", "2g", 0, 0, 0.2131], ["Ni", "2g", 0, 0, 0.4044], ["Zn", "1d", 0.5, 0.5, 0.5], ["Zn", "2h", 0.5, 0.5, 0.1168], ["Zn", "2h", 0.5, 0.5, 0.3086]], "relaxed_in": "r²SCAN", "before_relaxation": {"source": "a calculated one from the Alexandria database", "space_group": "P4/mmm", "cell": {"a": 2.937, "c": 14.361}, "sites": [["Mn", "1a", 0, 0, 0], ["Ni", "2g", 0, 0, 0.2061], ["Ni", "2g", 0, 0, 0.4021], ["Zn", "1d", 0.5, 0.5, 0.5], ["Zn", "2h", 0.5, 0.5, 0.1094], ["Zn", "2h", 0.5, 0.5, 0.304]]}}, "values": {"formation_energy_eV_per_atom": -0.213, "energy_above_hull_meV_per_atom": 32, "cohesive_energy_eV_per_atom": 3.13, "band_gap_eV": 0.0, "states_at_fermi_level_per_eV_per_atom": 0.38, "unenhanced_sommerfeld_coefficient_mJ_per_K2_per_mol_of_atoms": 0.89, "density_g_per_cm3": 8.46, "volume_Å3_per_atom": 12.1, "magnetic_order": "antiferromagnetic", "kind_of_order_is_decided_in_this_method": false, "net_moment_μB_per_formula_unit": 0.0, "dimensions_of_bonding": 3, "is_polar": false, "nearest_neighbours_Å": {"Ni–Zn": 2.48, "Mn–Zn": 2.71}, "neighbours": {"Mn": "8 Zn at 2.71 Å and 4 Mn at 2.72 Å [cuboctahedron]", "Ni1": "8 Zn (4 at 2.48 and 4 at 2.49 Å) and 4 Ni at 2.72 Å", "Ni2": "8 Zn at 2.48 Å and 4 Ni at 2.72 Å", "Zn1": "8 Ni at 2.48 Å and 4 Zn at 2.72 Å", "Zn2": "4 Ni at 2.49 Å, 4 Mn at 2.71 Å and 4 Zn at 2.72 Å", "Zn3": "8 Ni at 2.48 Å and 4 Zn at 2.72 Å"}, "shortest_distances_of_other_pairs_Å": {"Mn–Ni": 3.47}, "lowest_mixture_of_other_formulas": [{"formula": "MnNi2Zn", "space_group": "Fm-3m", "share_of_atoms": 0.4, "formation_energy_eV_per_atom": -0.28, "structure_is_from": "the Materials Project"}, {"formula": "Ni16Zn53", "space_group": "Cmce", "share_of_atoms": 0.373, "formation_energy_eV_per_atom": -0.201, "structure_is_from": "the Materials Project"}, {"formula": "NiZn", "space_group": "P4/mmm", "share_of_atoms": 0.227, "formation_energy_eV_per_atom": -0.254, "structure_is_from": "the Materials Project"}], "energy_above_that_mixture_meV_per_atom": 32}, "notes_on_the_results": {"notes": ["DFT reaches this structure both by itself and after a learned potential has taken the relaxation's first steps. No distortion of lower symmetry was looked for, except any that an order of spins or orbitals brings, so the crystal may be unstable against one.", "The crystal's relaxation moved far from the starting structure.", "The magnetic order is undecided, since the lowest states are too close to rank with confidence."]}, "run_times": {"relaxation_and_ground_state": ["The learned potential PET-OMat, first guess at the structure, which DFT may not use (10 atoms): 10 s on 4 vCPUs (AMD EPYC).", "r²SCAN single point, 9 runs (10 atoms, spin-polarised): from 12 s (72 k-points) to 34 s (392 k-points, light settings) on 4 vCPUs (AMD EPYC), summing to 3.2 min.", "r²SCAN single point, 13 runs (spin-polarised): from 8 s (20 atoms, 200 k-points, light settings) to 65 s (40 atoms, 128 k-points, light settings) on 16 vCPUs (AMD EPYC), summing to 5.2 min.", "r²SCAN relaxation, 3 runs (10 atoms, spin-polarised): from 19 s (392 k-points, 7 steps) to 23 s (324 k-points, 10 steps) on 16 vCPUs (AMD EPYC), summing to 61 s.", "r²SCAN relaxation (10 atoms, 128 k-points, spin-polarised, 4 steps): 23 s on 4 vCPUs (AMD EPYC).", "r²SCAN single point (20 atoms, 338 k-points, spin-polarised): 4.5 min on 16 vCPUs (AMD EPYC).", "r²SCAN single point with band energies (20 atoms, 338 k-points, bands at 150 k-points, spin-polarised): 43 s on 16 vCPUs (AMD EPYC).", "Together these used 3.3 vCPU-hours."]}}